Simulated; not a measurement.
{"formula": "FeCo6Ni5", "space_group": "Immm", "property": "magnetocrystalline anisotropy and orbital moments", "method": {"name": "r²SCAN with spin–orbit coupling, in the projected form, by second variation, summed by tetrahedra, without the spins' canting", "program": "dft", "known_error": "On 20 ferromagnetic metals in our tests, given their measured structures and orders, it had the measured easy direction for 16 and the anisotropy constant within a factor of two for 10, but another order can reverse its sign. r²SCAN has no unique form for spins that can tilt. On 60 random magnets with small cells, in the DFT code but with smearing, older PAW data and coarser k-meshes, the spin–orbit part in its multicollinear form, which we trust less, differed from the projected form's by a median of 21%, and had the other sign for 6."}, "notes": ["The anisotropy field is 2K/M, the magnetic hardness is √(K/μ₀M²), and the bound on the energy product is for a coercivity as large as that field.", "The anisotropy is for 0 K, and includes the dipolar energy. We haven't tested the orbital moments against measurements.", "An element's sites are numbered as they come in the structure.", "The remaining notes are on the crystal's structure and ground state.", "r²SCAN puts the magnetic metals Cr, Fe and Co too low in energy beside many of their compounds, so one that has been made can seem unstable, most of all where that element is among its competing phases.", "r²SCAN can give a metal moments that are too large, or that the real one lacks, and can choose the wrong order."], "values": {"anisotropy_constant_MJ_per_m3": 0.77, "anisotropy_energy_meV_per_magnetic_atom": 0.051, "easy_axis": "b", "hard_axis": "c", "direction_is_clear_of_the_k_point_error": true, "anisotropy_field_T": 1.2, "magnetic_hardness_parameter": 0.62, "bound_on_the_energy_product_kJ_per_m3": 497, "spin_magnetisation_T": 1.58, "orbital_moments_μB": {"spins along b": {"Fe": 0.051, "Co1": 0.078, "Co2": 0.082, "Ni1": 0.048, "Ni2": 0.048, "Ni3": 0.051}, "spins along a": {"Fe": 0.058, "Co1": 0.071, "Co2": 0.075, "Ni1": 0.045, "Ni2": 0.039, "Ni3": 0.045}}}, "structure": {"cell": {"a": 3.383, "b": 7.227, "c": 10.562}, "sites": [["Fe", "2a", 0, 0, 0], ["Co", "4h", 0, 0.2466, 0.5], ["Co", "8l", 0, 0.2513, 0.1676], ["Ni", "2d", 0.5, 0, 0.5], ["Ni", "4i", 0, 0, 0.3329], ["Ni", "4j", 0.5, 0, 0.1703]], "relaxed_in": "r²SCAN", "starting_structure": "a calculated one from the Alexandria database"}, "ground_state": {"method": "r²SCAN", "program": "dft", "energy_above_hull_meV_per_atom": 46, "magnetic_order": "ferromagnetic"}, "notes_on_the_results": {"notes": ["Spin–orbit coupling is added to the collinear state by second variation. In r²SCAN the spin moments within atomic spheres are Fe 2.98, Co1 1.96, Co2 2.00, Ni1 0.80, Ni2 0.75, Ni3 0.76 μB. The magnetic atoms are taken to be those of Fe, Co1, Co2, Ni1, Ni2 and Ni3.", "The easiest direction is b. Spins along a cost 0.051 meV per magnetic atom more, and along c, the hardest, 0.068. The barrier between the first two is K = 0.77 MJ/m³, to within about 0.04 from the k-points and how they are summed.", "In meV per magnetic atom, the energy along a less that along b is made of +0.050 from spin–orbit coupling in second variation with smearing, +0.005 from removing the smearing and −0.004 from the dipolar fields between the atoms (without a sample's shape). Half the change in each element's spin–orbit energy is Fe −0.012, Co +0.029, Ni +0.032. That splits what two elements cause together equally between them, and would add up to the first part if second order were exact.", "Orbital moments are means over a site's atoms, projected on orthogonalised (Löwdin) atomic orbitals, in second variation, and positive where parallel to the atom's spin.", "The dipolar part is summed over the spin density of the run without spin–orbit coupling. It leaves out each atom's field on itself, taking an atom to be all the points that lie nearest to it.", "In its projected form, r²SCAN sees the spin density only along the direction that is being tested, so a tilt of the spins away from that direction has no exchange field. Symmetry lets the spins cant when they lie along some of these directions. The projected form leaves out the energy of that canting, which can exceed the whole anisotropy, and reverse its sign.", "The finest k-mesh has 3,000 points. The directions' energies are summed on it by tetrahedra, which have no smearing but converge more slowly with the k-mesh. The density, the spin and orbital moments and the elements' shares have a Gaussian smearing of 0.1 eV. The PAW data and the cutoff, of 561 eV, are the defaults of the DFT code."]}, "run_times": {"this_property": ["r²SCAN single point (12 atoms, 375 k-points, spin-polarised): 40 s on 8 vCPUs (Intel Xeon).", "NumPy and SciPy, dipolar sum over the spin density: 6 s on 8 vCPUs (Intel Xeon).", "r²SCAN single point with force-theorem magnetic anisotropy, continued from the converged state (12 atoms, 375 k-points, 3,000-point k-mesh for the non-self-consistent bands, spin-polarised): 7.4 min on 8 vCPUs (Intel Xeon).", "Together these used 65 vCPU-minutes."]}}